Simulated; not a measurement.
{"formula": "BaSrRu2O8", "space_group": "R-3", "property": "a calculation that gave no result", "of": {"calculation": "magnetocrystalline anisotropy", "settings": {"functional": "r2SCAN", "self-consistent": false}}, "method": {"name": "magnetocrystalline anisotropy, for the crystal as relaxed in r²SCAN", "program": "dft"}, "notes": ["The remaining notes are on the crystal's structure and ground state.", "r²SCAN can choose the wrong magnetic order, or give one to a crystal that really has none."], "caution": "The crystal's structure or ground state is in some doubt; see the notes after the results.", "structure": {"cell": {"a": 5.5, "c": 22.365}, "sites": [["Ba", "3a", 0, 0, 0], ["Sr", "3b", 0, 0, 0.5], ["Ru", "6c", 0, 0, 0.2523], ["O", "6c", 0, 0, 0.3314], ["O", "18f", 0.0036, 0.3801, 0.4354]], "relaxed_in": "r²SCAN", "starting_structure": "a calculated one from the Alexandria database"}, "ground_state": {"method": "r²SCAN", "program": "dft", "energy_above_hull_meV_per_atom": 78, "magnetic_order": "antiferromagnetic"}, "notes_on_the_results": {"notes": ["The anisotropy is not settled, since the spins' response to spin–orbit coupling could not be solved in second variation. Self-consistent runs, which don't need that response, weren't made.", "The remaining notes are on the crystal's structure and ground state.", "Without a U, the gap in r²SCAN of a compound with moments on an open d shell can be several times too narrow.", "The ground state leaves out spin–orbit coupling, which is strong on Ru, and can change or remove the moments, and with them the order and any gap."]}, "run_times": {"this_calculation": ["r²SCAN single point with force-theorem magnetic anisotropy, stopped by an error (24 atoms, 49 k-points, spin-polarised): 38 s on 16 vCPUs (AMD EPYC).", "r²SCAN single point (24 atoms, 49 k-points, spin-polarised): 21 s on 16 vCPUs (AMD EPYC).", "pymatgen, Ewald sums of magnetic dipoles: 1 s on 4 vCPUs (AMD EPYC).", "Together these used 16 vCPU-minutes."]}}